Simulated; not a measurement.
{"formula": "ZrSiO4", "space_group": "I4_1/amd", "property": "an insulator's gap by self-consistent GW, the same whatever the starting functional", "method": {"name": "QSGW, starting from the crystal as relaxed in r²SCAN", "program": "VASP 6.6.1; our DFT code", "as_run": ["QSGW, by VASP on top of our DFT code's G₀W₀, on the structure that r²SCAN relaxed in our DFT code, without spin–orbit coupling or phonons. Starting from HSE06, the levels and orbitals are iterated in both G and the screening."], "by_quantity": ["band gap, least direct gap: QSGW"], "in_general": "Quasiparticle self-consistent GW iterates the levels and orbitals until they reproduce themselves, so it doesn't depend on the starting functional. Its screening lacks the attraction between electrons and holes and is too weak, so its gaps were 0.55 eV wider than measured ones on average over 154 crystals (Großmann and colleagues, 2025). Spin–orbit coupling and phonons, which both narrow gaps, are left out. Our DFT code calculates the first step and VASP the further cycles. Our own scripts extrapolate the first step in plane waves and k-points, add the cycles' change, corrected for their coarse mesh, and interpolate onto denser bands."}, "notes": ["QSGW, by VASP on top of our DFT code's G₀W₀, on the structure that r²SCAN relaxed in our DFT code, without spin–orbit coupling or phonons. Starting from HSE06, the levels and orbitals are iterated in both G and the screening."], "values": {"band_gap_by_QSGW_in_eV": 8.71, "least_direct_gap_by_QSGW_in_eV": 9.02}, "structure": {"origin_choice": 2, "cell": {"a": 6.624, "c": 5.988}, "sites": [["Zr", "4a", 0, 0.75, 0.125], ["Si", "4b", 0, 0.25, 0.375], ["O", "16h", 0, 0.066, 0.1959]], "relaxed_in": "r²SCAN", "starting_structure": "a measured one from the Crystallography Open Database"}, "notes_on_the_results": {"notes": ["Band gap by QSGW: 8.71 eV, indirect, from Γ to a point near k = (0.46, 0.43, 0.45). The least direct gap is 9.02 eV, at Γ. Here k is in the reciprocal axes of the conventional cell.", "Between the two edge states HSE06 gives a gap of 6.45 eV, one step of GW from it gives 7.77 and QSGW gives 8.71."], "on_the_method": {"caveats": ["The numerical error is about ±0.13 eV, its largest part from the first step's extrapolations."], "uncertainty_of_the_calculation": {"band gap": "0.13 eV"}}}, "run_times": {"this_calculation": ["Our DFT code, G₀W₀@HSE06 quasiparticle energies with their ground state (12 atoms, 32 k-points, 338 bands, 100 eV screening cutoff): 2.7 min on 4 vCPUs (Intel Xeon).", "Our DFT code, G₀W₀@HSE06 quasiparticle energies with their ground state (12 atoms, 4×4×4 k-mesh, 338 bands, 100 eV screening cutoff): 6.3 min on 16 vCPUs (Intel Xeon).", "Our DFT code, G₀W₀@r²SCAN quasiparticle energies with their ground state, 4 runs (12 atoms, 4 k-points): from 14 s (338 bands, 100 eV screening cutoff) to 4.1 min (1,291 bands, 260 eV screening cutoff) on 4 vCPUs (Intel Xeon), summing to 6.0 min."]}}